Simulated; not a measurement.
{"formula": "Sr5Ca3Si4", "space_group": "Pm", "property": "Seebeck coefficient against doping and temperature", "of": {"carriers": "holes"}, "method": {"name": "Boltzmann equation at a constant relaxation time, on HSE06's bands with spin–orbit coupling, as our own script fitted them to its levels and r²SCAN's", "program": "The DFT code and BoltzTraP2 26.3.1", "known_error": "In our tests on 16 doped crystals with gaps under 1 eV in r²SCAN, it missed 66 measured coefficients by 20 μV/K in the median, and nine in ten by under 70. Our checks add no k-points between the lines that a note describes, so a value can occasionally be off by several times what they show, above all where many bands cross near an edge, as in a supercell."}, "notes": ["Each mass is that of one parabolic band with as many holes and the same conductivity or Seebeck coefficient. Those are of the holes alone, and count the undoped crystal's own among them.", "While one sign of carrier conducts, the coefficient depends on how the relaxation time changes with energy, and not on its length. The second set of values has scattering in proportion to the density of states, which in doped crystals missed measurements by more, nearly always falling short, and sometimes had the wrong sign.", "The highest power factor is sought among the dopings of 10¹⁷ to 10²¹ per cm³ that give the coefficient the carriers' own sign, and leave the Fermi level within 0.5 eV of the gap.", "Doping only moves the Fermi level in the static crystal's bands, which is crude at 10²¹ per cm³. Phonon drag and polarons are left out, and whether the crystal can be so doped or so heated isn't calculated."], "caution": "Some of these results are doubtful; see the notes after them.", "structure": {"cell": {"a": 8.112, "b": 4.983, "c": 9.218, "beta": 90.7}, "sites": [["Sr", "1a", 0, 0, 0], ["Sr", "1a", 0.1273, 0, 0.3999], ["Sr", "1a", 0.4943, 0, 0.1363], ["Sr", "1b", 0.4601, 0.5, 0.4981], ["Sr", "1b", 0.9493, 0.5, 0.649], ["Ca", "1a", 0.62, 0, 0.7482], ["Ca", "1b", 0.329, 0.5, 0.894], ["Ca", "1b", 0.8246, 0.5, 0.244], ["Si", "1a", 0.2434, 0, 0.7261], ["Si", "1a", 0.7327, 0, 0.4264], ["Si", "1b", 0.2084, 0.5, 0.2074], ["Si", "1b", 0.7077, 0.5, 0.9245]], "relaxed_in": "r²SCAN", "starting_structure": "a calculated one from the Materials Project"}, "values": {"net_doping_per_cm3": [1e+18, 1e+19, 1e+20, 1e+21], "seebeck_coefficient_microvolt_per_K": {"300 K": [512, 317, 149, 51], "600 K": [633, 437, 248, 97], "900 K": [103, 490, 312, 139]}, "seebeck_coefficient_with_scattering_by_density_of_states_microvolt_per_K": {"300 K": [440, 244, 72, -4], "600 K": [539, 354, 164, 21], "900 K": [-426, 302, 227, 56]}, "seebeck_coefficient_by_axis_microvolt_per_K": {"best conducting": {"300 K": [495, 300, 132, 30], "600 K": [607, 410, 221, 119], "900 K": [-38, 469, 279, 162]}, "second": {"300 K": [561, 365, 188, 66], "600 K": [672, 477, 284, 65], "900 K": [413, 513, 343, 102]}, "third": {"300 K": [515, 319, 149, 114], "600 K": [683, 492, 309, 172], "900 K": [-258, 528, 386, 210]}}, "conductivity_over_relaxation_time_1e18_per_ohm_m_s": {"300 K": [0.055, 0.53, 4.1, 22], "600 K": [0.031, 0.31, 2.8, 18], "900 K": [0.045, 0.21, 1.9, 14]}, "conductivity_over_relaxation_time_by_axis_1e18_per_ohm_m_s": {"best conducting": {"300 K": [0.12, 1.2, 8.2, 32], "600 K": [0.058, 0.57, 5.0, 26], "900 K": [0.071, 0.33, 3.0, 21]}, "second": {"300 K": [0.04, 0.39, 3.7, 31], "600 K": [0.032, 0.32, 3.1, 26], "900 K": [0.05, 0.26, 2.5, 19]}, "third": {"300 K": [0.0056, 0.055, 0.42, 3.4], "600 K": [0.0039, 0.038, 0.37, 3.6], "900 K": [0.015, 0.036, 0.34, 3.3]}}, "undoped_seebeck_coefficient_microvolt_per_K": {"600 K": -360, "900 K": -305}, "undoped_seebeck_coefficient_with_scattering_by_density_of_states_microvolt_per_K": {"600 K": -686, "900 K": -464}, "undoped_seebeck_coefficient_by_axis_microvolt_per_K": {"best conducting": {"600 K": -541, "900 K": -382}, "second": {"600 K": 223, "900 K": 26}, "third": {"600 K": -675, "900 K": -493}}, "undoped_conductivity_over_relaxation_time_1e18_per_ohm_m_s": {"600 K": 0.0021, "900 K": 0.056}, "undoped_conductivity_over_relaxation_time_by_axis_1e18_per_ohm_m_s": {"best conducting": {"600 K": 0.0037, "900 K": 0.1}, "second": {"600 K": 0.0016, "900 K": 0.039}, "third": {"600 K": 0.00084, "900 K": 0.026}}, "undoped_carriers_of_each_sign_per_cm3": {"600 K": 1.6e+16, "900 K": 5.6e+17}, "fermi_level_below_the_valence_band_top_eV": {"300 K": [-0.1, -0.04, 0.03, 0.17], "600 K": [-0.27, -0.15, -0.02, 0.14], "900 K": [-0.45, -0.29, -0.11, 0.1]}, "conductivity_mass_in_electron_masses": {"300 K": [0.51, 0.53, 0.69, 1.3], "600 K": [0.9, 0.91, 0.99, 1.5], "900 K": [1.4, 1.4, 1.4, 2.0]}, "seebeck_mass_in_electron_masses": {"300 K": [1.1, 1.2, 1.3, 1.7], "600 K": [1.5, 1.5, 1.5, 1.7], "900 K": [1.7, 1.7, 1.7, 1.8]}, "highest_power_factor_over_relaxation_time_1e10_W_per_m_K2_s": {"300 K": 9.2, "600 K": 21, "900 K": 29}, "doping_at_that_power_factor_per_cm3": {"300 K": 1e+20, "600 K": 3e+20, "900 K": 6e+20}, "seebeck_coefficient_at_that_power_factor_microvolt_per_K": {"300 K": 137, "600 K": 161, "900 K": 173}, "gap_of_these_bands_eV": 0.84}, "ground_state": {"method": "r²SCAN", "program": "dft", "energy_above_hull_meV_per_atom": 4, "magnetic_order": "none"}, "notes_on_the_results": {"notes": ["The bands are r²SCAN's, corrected by a fit to HSE06's own levels at 72 k-points. Near the edges the fit misses a point that is left out of it by about 16 meV, on average.", "The bands have a gap of 0.84 eV, against a gap of 0.67 eV in r²SCAN with spin–orbit coupling. HSE06 was made self-consistent on a thin k-mesh, which can widen a narrow gap by about 0.05 eV.", "Within 0.3 eV of their top, the valence bands have maxima at Γ (one valley), at Γ (one valley, 0.07 eV lower), at a point near k = (0, 0.08, 0.5) (2 valleys, 0.15 eV lower), at the zone-boundary point k = (0, 0, 0.5) (one valley, 0.22 eV lower) and further off at other points. Here k is in the reciprocal axes of the conventional cell. Valleys with a barrier of under 15 meV between them count as one. Where two bands cross, the interpolation can make the crossing look like a valley.", "The sums count the calculated bands' states within 1.2 eV of the band edges, with BoltzTraP2's limit on the Fermi function's argument (fd._FD_XMAX) set to 60. For the second set, our script finds the mean squared velocity at each energy in bins of 0.005 meV, on up to eight randomly shifted k-meshes.", "BoltzTraP2 interpolated the bands from 1,258 k-points that symmetry leaves distinct, and misses further points near the edges by about 1 meV. The crystal's lattice planes lie up to 9.2 Å apart, so each k-point near a band edge was put on a line of 16 across the zone, at right angles to those planes. As a check, the sums were repeated with lines of half as many, and with a Fourier series that is smoother from one line to the next, each time with other random shifts. That changes the given tables of Seebeck coefficients and conductivities by 5% or less, with a coefficient's size taken as at least 86 μV/K and at most 500.", "The undoped crystal's own electrons and holes change the coefficient by 10 μV/K or more up to 10¹⁹ per cm³ at 900 K, and the second set's often at heavier doping and lower temperature too. Those values hang on the gap, and on giving electrons and holes the same relaxation time.", "The undoped values hang on the gap, and the coefficient above all on the assumption that electrons and holes have the same relaxation time. At 600 K they hold only for a perfect crystal, since a real one's defects can outnumber so few carriers. At 300 K so few carriers cross the gap that they aren't given.", "The values without an axis are for grains of all orientations side by side. In so low a symmetry the axes are the conductivity's principal ones, which are found anew at each doping and temperature. It can conduct under 5% as well along the third as it does at best, so the coefficient there is of little use, and a few carriers of the other sign can set it.", "The remaining notes are on the crystal's structure and ground state.", "At its size, the gap in r²SCAN is typically 20 to 40% too narrow, by our tests, and can be under half the real one."]}, "run_times": {"this_property": ["r²SCAN+SOC single point with band energies, 8 runs (12 atoms, 54 k-points): from 16 s (bands at 8 k-points) to 52 s (bands at 89 k-points) on 16 vCPUs, summing to 4.7 min.", "Gaussian-process model of a hybrid's correction to the bands, 5 runs: 2 to 7 s each on 4 vCPUs (AMD EPYC), summing to 21 s.", "HSE06+SOC single point with band energies, 4 runs (12 atoms, 12 k-points, light settings): from 2.2 min (bands at 19 k-points) to 6.7 min (bands at 15 k-points) on 16 vCPUs, summing to 16 min.", "r²SCAN+SOC single point with band energies, 7 runs (12 atoms, 54 k-points): from 1.8 min (bands at 131 k-points) to 5.1 min (bands at 132 k-points) on 16 vCPUs (Intel Xeon), summing to 17 min.", "BoltzTraP2, band interpolation and Boltzmann transport, 3 runs (12 atoms, 32 bands): from 38 s (1,258 irreducible k-points) to 69 s (770 irreducible k-points) on 4 vCPUs (AMD EPYC), summing to 2.6 min.", "BoltzTraP2, band interpolation and search for valleys (12 atoms, 32 bands, 344 irreducible k-points): 15 s on 4 vCPUs (AMD EPYC).", "Together these used 10 vCPU-hours."]}}